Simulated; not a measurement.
{"formula": "RuS2", "space_group": "Pa-3", "property": "relaxed structure and ground state", "method": {"name": "vdW-DF-cx", "program": "VASP 6.6.1", "in_general": "The crystal is relaxed with density functional theory in VASP, a plane-wave PAW code, using vdW-DF-cx, a nonlocal van der Waals functional, with spin. DFT starts from a learned potential's guess (PET-MAD or PET-OMat) where that lies near the starting structure, and from the starting structure too where the guess goes far. A few collinear magnetic orders are tried wherever a moment survives, and the relaxation keeps the starting symmetry unless such an order lowers it. All this is at 0 K, for perfectly ordered crystals, without zero-point energy, spin–orbit coupling or a Hubbard U. VASP gives the energies, forces and stresses, and our own optimiser moves the atoms and the cell, with the stress corrected for the finite cutoff."}, "structure": {"cell": {"a": 5.605}, "sites": [["Ru", "4a", 0, 0, 0], ["S", "8c", 0.386, 0.386, 0.386]], "relaxed_in": "vdW-DF-cx", "starting_structure": "a measured one from the Crystallography Open Database", "before_relaxation": {"space_group": "Pa-3", "cell": {"a": 5.611}, "sites": [["Ru", "4a", 0, 0, 0], ["S", "8c", 0.3883, 0.3883, 0.3883]]}}, "values": {"volume_Å3_per_atom": 14.67, "density_g_per_cm3": 6.23, "formation_energy_eV_per_atom": -0.685, "band_gap_eV": 0.48, "least_direct_gap_eV": 0.75, "magnetic_order": "none"}, "measured": ["Measured at an unlisted temperature: a = 5.611 Å (Lutz et al., Acta Crystallographica C, 1990; COD 9016356). The relaxed volume is 0.3% smaller. In the measured cell, the relaxed fractional coordinates put every atom within 0.03 Å of its measured place."], "notes_on_the_results": {"notes": ["Relaxed RuS₂: space group Pa-3, 12 atoms in the primitive cell, 14.67 Å³ per atom, 6.23 g/cm³", "Neighbours: Ru has 6 S at 2.34 Å [RuS₆ octahedron, angles 86 to 94°]. S has 1 S at 2.21 Å and 3 Ru at 2.34 Å. The shortest Ru–Ru distance is 3.96 Å.", "Formation energy: −0.685 eV per atom, from hcp Ru (space group P6_3/mmc) and orthorhombic S₈ (space group Fddd).", "Magnetism: no moments survive from a start with parallel spins.", "Band gap (vdW-DF-cx): 0.48 eV, indirect, from a point near k = (0.43, 0, 0) to Γ. The least direct gap is 0.75 eV, at Γ. Here k is in the reciprocal axes of the conventional cell."]}, "run_times": {"this_calculation": ["VASP, vdW-DF-cx single point, 3 runs (12 atoms): from 46 s (32 k-points, spin-polarised, light settings) to 52 s (128 k-points) on 16 vCPUs (AMD EPYC), summing to 2.4 min.", "The learned potential PET-OMat, finite-difference Hessian to precondition DFT's relaxation (12 atoms): 10 s on 4 vCPUs (AMD EPYC).", "VASP, vdW-DF-cx relaxation (12 atoms, 54 k-points, 4 steps): 2.0 min on 16 vCPUs (AMD EPYC).", "VASP, vdW-DF-cx single point with band energies (12 atoms, 108 k-points, bands at 79 k-points): 80 s on 16 vCPUs (AMD EPYC).", "Together these used 92 vCPU-minutes."]}}